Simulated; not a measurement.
{"material": "amorphous SiO₂/largely crystalline HfO₂ with an oxide layer of 75% Sn and 25% Mo", "family": "dipole layers between amorphous silica and largely crystalline hafnia", "design": {"dopant": "Sn", "codopant": "Mo", "share": 25}, "added_cations_1e14_per_cm2": {"Mo": 1.81, "Sn": 5.44}, "method": "Learned potentials made this structure. NEP89 quenched the two films, and PET-MAD relaxed them, and then, with every mass set to 25 u, melted the middle of the stack at 5000 K, held it at 3200 K for 4.5 ps, cooled it to 1400 K in 9 ps and then to 100 K, and relaxed it. r²SCAN at 500 eV (PAW, Γ point, dipole correction) then relaxed it for up to 12 steps, towards 0.12 eV/Å. Atoms tagged 0 stayed where the potentials put them, and those tagged 2 moved as one body. The undoped stacks' and crystalline oxides' values were calculated beforehand in the DFT code, with the same PAW files. A threshold shift is the vacuum step of a blank, which is the same stack with a layer of HfO₂, less this stack's.", "check_against_measurements": "This method missed its check: for six elements, differences between mean shifts were 0.32 V off, where 0.25 was allowed and predicting no change gives 0.44. That supports a large change's direction, and not its size. The other quantities are unchecked. No measured shift was compared for Mo. No measured shift was compared for Sn.", "limits": "There is no silicon channel, gate metal or fixed charge, and the layer was put at the interface by hand. The potentials have no explicit long-range electrostatics. PET-MAD's energies favour large dipoles more than r²SCAN's do, so it probably exaggerates differences between layers. The slab's free faces can set its gap. The melt's height is fixed by an assumed volume for each oxide, which the added thickness mostly repeats.", "note": "This is one small glass. Its step scatters from glass to glass by 0.6 to 1.2 V, depending on the layer, so only the mean of many is a prediction. A state's shares are as the DFT code divides it among the atoms, and another division would give other shares.", "zero_of_the_shifts": "The blank only adds HfO₂ to HfO₂, which should shift nothing, yet its vacuum step lies 0.26 ± 0.05 V from that of the stack with no layer, for an unknown cause. So the zero of these shifts is unsure by about that much, and those from the blank were mostly more negative than the measured ones. This layer's mean shift is negative from the blank and positive from the stack with no layer, so the calculation doesn't show which way it moves a threshold.", "threshold_shift_of_all_cells_V": {"mean": -0.128, "standard_error": 0.074, "cells": 120, "mean_from_the_stack_with_no_layer": 0.146}, "r2SCAN": {"vacuum_step_hafnia_less_silica_eV": -1.217, "slab_gap_eV": 1.829, "highest_filled_state_shares": {"O": 0.96, "Si": 0.03, "Hf": 0.01, "Sn": 0.0, "Mo": 0.0}, "lowest_empty_state_shares": {"O": 0.52, "Si": 0.02, "Hf": 0.05, "Sn": 0.4, "Mo": 0.01}, "threshold_shift_V": 0.249, "largest_force_left_eV_per_angstrom": 0.521, "dopants": {"Mo": {"effective_coordination_number": 3.98, "oxygen_bond_angstrom": 1.784, "share_of_its_oxygens_on_Si": 0.0, "share_of_its_oxygens_on_Hf": 0.75}, "Sn": {"effective_coordination_number": 4.73, "oxygen_bond_angstrom": 2.004, "share_of_its_oxygens_on_Si": 0.21, "share_of_its_oxygens_on_Hf": 0.62}}, "Si_O_Si_bridges": 43, "oxygens_on_one_Si": 10, "O_O_bonds": 0}, "structure_from_the_learned_potentials": {"cell_angstrom": [10.5, 10.5, 30.0], "elements": "O O O Si O O Si O O Si Si Si O O Si Si O Si O Si O Si Si Si O O Si O Si O O O Si Si O O Si O O Si O O Si O O O O O O O O O O Si O Si Si O O Si O O O O O O O O Si O O O O Hf Hf O O O O O O O O Hf Hf O O Hf O O O Hf O O O O Hf Hf O O O O Hf O Hf O O O Hf O Hf Hf O O O O O Hf Hf Hf O O O Hf Hf O O Hf O Hf O O O Hf O Hf O O O O Hf O Hf O O Sn O O Mo Sn O O O Sn O O O Sn O O Sn Mo Sn O O O O O O O", "tags": "01101111001111000100001000001101110101111011110100001100111001111000101021211221222121121211111111222211122221221211122112212211122222112112221111111111111111111111111111", "positions_angstrom": [[9.99, 1.163, 5.5], [7.021, 1.149, 11.023], [4.08, 9.575, 13.366], [6.334, 0.602, 7.29], [9.925, 8.097, 9.469], [6.042, 9.252, 16.66], [1.043, 9.049, 20.012], [0.889, 1.736, 13.246], [8.33, 4.993, 7.993], [7.31, 4.896, 9.257], [0.184, 1.276, 9.346], [4.532, 8.385, 10.192], [7.75, 9.073, 10.462], [0.907, 2.201, 10.536], [10.016, 8.405, 7.881], [2.273, 7.023, 7.11], [2.165, 5.665, 6.212], [8.032, 4.451, 12.098], [5.89, 4.426, 8.576], [10.462, 2.546, 6.289], [2.137, 4.033, 8.282], [7.879, 7.685, 6.067], [3.952, 4.11, 11.639], [8.198, 4.75, 6.376], [9.816, 9.944, 7.38], [5.176, 10.099, 6.738], [4.969, 8.501, 6.96], [7.59, 0.715, 6.272], [6.248, 2.218, 11.913], [7.324, 6.538, 9.586], [8.616, 7.689, 7.504], [5.259, 3.264, 11.139], [10.414, 5.96, 11.486], [8.406, 7.636, 10.136], [2.608, 6.528, 8.635], [7.881, 4.082, 10.491], [9.007, 10.452, 6.055], [2.809, 3.143, 12.218], [3.306, 4.914, 10.422], [7.785, 0.158, 10.037], [2.717, 0.572, 11.688], [3.49, 7.952, 6.516], [5.552, 6.41, 12.572], [9.044, 6.829, 11.348], [9.146, 0.953, 9.746], [5.174, 1.299, 12.726], [8.546, 9.016, 5.303], [0.983, 7.089, 11.879], [6.987, 0.029, 8.655], [0.841, 7.789, 7.159], [8.214, 6.169, 5.533], [1.482, 3.083, 5.929], [5.217, 7.261, 11.191], [4.26, 0.072, 12.134], [6.249, 7.796, 6.222], [5.566, 3.624, 7.177], [2.095, 5.191, 9.426], [7.001, 5.646, 12.464], [0.948, 10.349, 9.576], [2.477, 4.132, 6.697], [10.492, 2.224, 7.872], [9.641, 4.729, 12.337], [4.956, 9.86, 10.834], [2.932, 8.433, 10.457], [4.449, 5.2, 12.717], [5.664, 2.043, 7.49], [4.088, 3.887, 6.549], [4.992, 8.235, 8.549], [1.758, 1.94, 11.928], [6.736, 4.058, 6.129], [0.631, 5.268, 10.151], [9.41, 3.754, 5.946], [3.572, 0.409, 22.683], [8.655, 0.526, 20.109], [2.16, 5.666, 23.168], [9.759, 9.556, 12.075], [2.233, 9.43, 21.069], [8.78, 2.167, 24.647], [8.782, 9.163, 24.649], [4.249, 5.238, 19.217], [1.045, 0.416, 22.883], [6.296, 3.917, 22.883], [0.723, 9.167, 24.695], [6.105, 5.678, 18.101], [10.076, 0.415, 24.275], [6.84, 4.225, 19.486], [6.988, 3.873, 17.02], [2.161, 9.166, 23.168], [6.857, 6.722, 16.615], [8.781, 5.667, 24.65], [10.014, 2.148, 20.433], [8.543, 3.716, 20.541], [7.504, 2.03, 21.073], [9.578, 2.698, 15.095], [8.06, 5.637, 21.157], [4.742, 2.488, 20.348], [3.48, 7.262, 19.83], [7.866, 10.084, 16.248], [8.824, 7.41, 22.69], [3.531, 9.163, 24.641], [8.824, 0.411, 22.692], [0.722, 2.167, 24.696], [3.074, 4.263, 17.188], [5.721, 0.451, 19.271], [1.212, 9.035, 11.254], [6.297, 0.418, 22.882], [3.571, 3.913, 22.685], [1.043, 3.916, 22.88], [4.824, 7.416, 24.27], [8.06, 9.885, 18.337], [7.412, 9.167, 23.175], [2.159, 2.167, 23.167], [7.692, 9.27, 20.92], [5.97, 2.166, 24.696], [4.62, 2.847, 17.439], [7.27, 1.424, 16.283], [2.294, 2.114, 21.067], [4.824, 0.415, 24.268], [10.076, 3.915, 24.274], [3.291, 3.917, 20.541], [2.174, 3.477, 18.887], [1.046, 7.415, 22.882], [6.297, 7.417, 22.884], [6.051, 2.427, 18.801], [4.824, 3.915, 24.269], [5.971, 5.665, 24.697], [4.626, 8.912, 20.257], [6.117, 8.969, 18.752], [6.966, 7.188, 19.307], [7.411, 2.167, 23.174], [3.529, 2.164, 24.638], [3.531, 5.667, 24.64], [0.724, 5.665, 24.694], [10.076, 7.415, 24.274], [2.736, 0.594, 18.96], [8.594, 7.461, 20.528], [3.573, 7.411, 22.683], [4.722, 7.47, 18.164], [10.395, 8.195, 20.717], [8.821, 3.914, 22.692], [7.411, 5.666, 23.176], [5.97, 9.168, 24.696], [3.9, 0.432, 20.478], [1.882, 8.074, 19.009], [7.359, 3.087, 12.762], [1.118, 1.743, 19.225], [7.79, 9.476, 14.271], [9.564, 4.791, 16.996], [10.477, 5.68, 18.187], [5.162, 7.426, 15.844], [1.214, 9.324, 13.379], [1.66, 5.796, 17.603], [4.62, 5.372, 16.447], [2.645, 9.492, 14.704], [2.279, 0.613, 15.695], [8.169, 2.128, 18.728], [9.891, 10.163, 15.46], [8.779, 2.798, 16.869], [3.289, 8.029, 15.784], [5.534, 7.26, 13.912], [5.68, 3.161, 15.523], [9.56, 9.193, 13.847], [0.896, 1.954, 15.273], [2.154, 3.456, 15.737], [0.155, 2.002, 17.429], [10.207, 4.717, 19.656], [9.566, 7.144, 18.514], [0.16, 10.371, 19.54], [2.501, 5.751, 21.016], [9.73, 7.555, 14.2]]}, "structure_after_r2SCAN": {"cell_angstrom": [10.5, 10.5, 30.0], "elements": "O O O Si O O Si O O Si Si Si O O Si Si O Si O Si O Si Si Si O O Si O Si O O O Si Si O O Si O O Si O O Si O O O O O O O O O O Si O Si Si O O Si O O O O O O O O Si O O O O Hf Hf O O O O O O O O Hf Hf O O Hf O O O Hf O O O O Hf Hf O O O O Hf O Hf O O O Hf O Hf Hf O O O O O Hf Hf Hf O O O Hf Hf O O Hf O Hf O O O Hf O Hf O O O O Hf O Hf O O Sn O O Mo Sn O O O Sn O O O Sn O O Sn Mo Sn O O O O O O O", "tags": "01101111001111000100001000001101110101111011110100001100111001111000101021211221222121121211111111222211122221221211122112212211122222112112221111111111111111111111111111", "positions_angstrom": [[9.99, 1.163, 5.5], [7.162, 1.22, 11.022], [4.156, 9.706, 13.375], [6.334, 0.602, 7.29], [9.971, 8.065, 9.469], [6.209, 9.451, 16.35], [1.419, 9.02, 19.393], [1.057, 1.434, 12.95], [8.33, 4.993, 7.993], [7.31, 4.896, 9.257], [0.238, 1.236, 9.259], [4.601, 8.364, 10.152], [7.797, 9.058, 10.433], [1.03, 2.176, 10.37], [10.016, 8.405, 7.881], [2.273, 7.023, 7.11], [2.165, 5.665, 6.212], [8.05, 4.524, 12.106], [5.89, 4.426, 8.576], [10.462, 2.546, 6.289], [2.137, 4.033, 8.282], [7.879, 7.685, 6.067], [3.976, 4.11, 11.571], [8.198, 4.75, 6.376], [9.816, 9.944, 7.38], [5.176, 10.099, 6.738], [4.969, 8.501, 6.96], [7.59, 0.715, 6.272], [6.269, 2.24, 11.837], [7.35, 6.526, 9.592], [8.616, 7.689, 7.504], [5.267, 3.237, 11.05], [10.453, 5.876, 11.44], [8.444, 7.612, 10.125], [2.608, 6.528, 8.635], [7.822, 4.071, 10.542], [9.007, 10.452, 6.055], [2.836, 3.143, 12.146], [3.319, 4.934, 10.392], [7.831, 0.149, 10.008], [2.988, 0.632, 11.419], [3.49, 7.952, 6.516], [5.572, 6.411, 12.418], [9.082, 6.752, 11.312], [9.224, 0.879, 9.725], [5.286, 1.313, 12.716], [8.546, 9.016, 5.303], [1.061, 6.98, 11.761], [6.987, 0.029, 8.655], [0.841, 7.789, 7.159], [8.214, 6.169, 5.533], [1.482, 3.083, 5.929], [5.24, 7.119, 10.993], [4.386, 0.075, 12.068], [6.249, 7.796, 6.222], [5.566, 3.624, 7.177], [2.095, 5.183, 9.406], [7.051, 5.709, 12.495], [1.0, 10.299, 9.481], [2.477, 4.132, 6.697], [10.492, 2.224, 7.872], [9.661, 4.675, 12.339], [5.135, 9.768, 10.867], [3.018, 8.454, 10.446], [4.535, 5.165, 12.652], [5.664, 2.043, 7.49], [4.088, 3.887, 6.549], [4.992, 8.235, 8.549], [1.929, 1.872, 11.694], [6.736, 4.058, 6.129], [0.612, 5.167, 10.102], [9.41, 3.754, 5.946], [3.963, 0.304, 22.061], [9.084, 0.369, 19.485], [2.55, 5.561, 22.546], [9.799, 9.408, 11.949], [2.632, 9.358, 20.432], [9.171, 2.062, 24.026], [9.173, 9.058, 24.027], [4.828, 4.983, 18.584], [1.435, 0.311, 22.261], [6.686, 3.812, 22.261], [1.113, 9.062, 24.073], [6.605, 5.617, 17.525], [10.467, 0.31, 23.653], [7.565, 4.058, 18.682], [7.756, 4.211, 16.127], [2.551, 9.061, 22.546], [7.061, 6.823, 16.041], [9.172, 5.562, 24.028], [10.386, 2.046, 19.703], [9.107, 3.676, 20.013], [7.942, 1.971, 20.339], [9.891, 2.576, 14.601], [8.538, 5.544, 20.537], [5.184, 2.349, 19.952], [3.827, 7.15, 19.264], [8.055, 10.294, 15.871], [9.214, 7.305, 22.069], [3.921, 9.059, 24.019], [9.215, 0.306, 22.07], [1.112, 2.062, 24.074], [3.604, 4.076, 16.576], [6.154, 0.294, 18.863], [1.225, 8.907, 11.08], [6.687, 0.313, 22.261], [3.961, 3.808, 22.063], [1.433, 3.811, 22.258], [5.214, 7.311, 23.648], [8.426, 9.61, 17.821], [7.803, 9.062, 22.554], [2.549, 2.062, 22.546], [8.014, 9.142, 20.306], [6.36, 2.061, 24.074], [5.333, 2.735, 16.886], [7.382, 1.606, 15.319], [2.668, 2.032, 20.445], [5.214, 0.31, 23.646], [10.467, 3.81, 23.652], [3.745, 3.794, 19.938], [2.76, 3.275, 18.238], [1.436, 7.31, 22.26], [6.688, 7.312, 22.263], [6.489, 2.258, 18.5], [5.214, 3.811, 23.647], [6.361, 5.56, 24.075], [5.0, 8.744, 19.747], [6.53, 8.831, 18.341], [7.388, 7.009, 18.766], [7.801, 2.062, 22.553], [3.919, 2.059, 24.017], [3.921, 5.562, 24.018], [1.114, 5.56, 24.073], [10.466, 7.31, 23.652], [3.228, 0.496, 18.379], [9.034, 7.383, 19.938], [3.963, 7.307, 22.062], [5.098, 7.298, 17.641], [10.71, 8.383, 20.222], [9.212, 3.809, 22.07], [7.802, 5.562, 22.555], [6.361, 9.063, 24.074], [4.3, 0.274, 19.945], [2.184, 7.919, 18.465], [7.209, 3.194, 12.901], [1.596, 1.641, 18.618], [7.918, 9.265, 14.156], [10.308, 4.794, 16.377], [11.122, 5.618, 17.659], [5.456, 7.779, 15.451], [1.318, 9.176, 13.189], [2.354, 5.674, 17.14], [5.185, 4.86, 15.483], [2.671, 9.335, 14.562], [2.323, 0.418, 15.593], [8.446, 1.604, 17.792], [10.023, 10.164, 15.182], [9.265, 2.913, 16.373], [3.498, 7.91, 15.565], [5.537, 7.518, 13.545], [6.371, 3.277, 15.102], [9.708, 9.021, 13.694], [1.216, 1.877, 14.889], [2.608, 3.258, 15.213], [0.57, 2.141, 16.931], [10.799, 4.568, 19.058], [10.092, 6.999, 18.047], [0.6, 10.322, 18.785], [2.91, 5.62, 20.349], [9.957, 7.397, 14.087]]}, "run_times": ["melt and quench of 2 cells with the learned potential PET-MAD, 64 runs (170 atoms): 3,435 to 5,877 s each on 4 vCPUs (AMD EPYC, Intel Xeon).", "r²SCAN relaxation, 128 runs (170 atoms): 149 to 1,060 s each on 16 vCPUs (AMD EPYC, Intel Xeon).", "HSE06 single point, 3 runs (170 atoms): 478 to 799 s each on 16 vCPUs (AMD EPYC, Intel Xeon)."]}